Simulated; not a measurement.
{"formula": "Ag", "space_group": "Fm-3m", "property": "barrier to an atom's migration", "of": {"atom": "Ag", "mechanism": "interstitial", "path": "the easiest"}, "method": {"name": "r²SCAN in a supercell, on paths from nudged elastic bands in the learned potential PET-MAD", "program": "The DFT code, with UPET 0.3.1 and ASE 3.30 for the paths", "known_error": "For self-interstitials in our tests, plain r²SCAN was within 0.06 eV of the measured barrier in four pure metals, and 0.8 eV above it in platinum."}, "notes": ["The barrier is the least energy, above the lowest form of one isolated interstitial, at which the hops that were found join into an endless path. The energy to make the interstitial, its binding to other defects, and zero-point motion are left out.", "The supercell has 64 atoms and repeats every 11.6 Å, with the crystal's lattice held. The interstitial is neutral, since the crystal is a metal.", "The potential's own values, the hops' lengths, the neighbours at the saddle and the size corrections come from structures that the learned potential PET-MAD relaxed and DFT didn't. The potential was trained on r²SCAN.", "Each energy has its own size correction, for the strain between the defect and its periodic copies, which the potential finds in a cell of 256 atoms.", "The search follows a limited number of forms and hops, and can miss a lower path.", "Fixed settings of the search for hops, unless a run says otherwise: BFGS relaxes the defect's forms to 0.015 eV/Å or for 150 steps, whichever comes first. A band starts with 5 to 9 images between its ends, and has springs of 1 eV/Å² and the improved tangent. FIRE moves it to 0.3 eV/Å or for 25 steps, and then, with its top image climbing and looser limits for the others, to 0.04 eV/Å or for 80 steps. A band that passes a resting place is split there. A top image that hasn't settled is then moved on its own, by BFGS. A hop is given up if its ends relax to other places, if over 0.12 eV/Å is left on its top image, or if an atom jumps over 2.2 Å between images. In a larger cell BFGS relaxes each form and saddle to 0.01 eV/Å or for 110 steps, with a saddle kept from moving along its band. Any band still running 120 minutes into the search is stopped, and so is any relaxation at 180 minutes.", "Fixed settings of DFT's correction of a hop: it takes up to 10 quasi-Newton steps, which start from the potential's force constants and move no atom over 0.2 Å. They end once the next is predicted to change the energy by under 0.02 eV, or 0.06 after the last that is allowed, and that change is added. A saddle whose first forces reach 0.15 eV/Å (rms) is also tested by a step off it."], "structure": {"cell": {"a": 4.105}, "sites": [["Ag", "4a", 0, 0, 0]], "relaxed_in": "r²SCAN", "starting_structure": "a measured one from the Crystallography Open Database"}, "values": {"barrier_eV": 0.03, "path_crosses_the_crystal": "in all three directions", "hops_calculated_in_DFT": [{"between": "form B and form A", "length_Å": 1.09, "direction": "along ⟨100⟩", "saddle_above_the_lowest_form_eV": 0.03}], "energy_above_the_lowest_form_eV": {"form B": 0.0, "form A": 0.01}, "neighbours_of_the_atom_that_moves_farthest": {"at_the_limiting_saddle": "5 Ag at 2.48 to 2.64 Å", "nearest_other_atom_there": "Ag at 2.91 Å", "nearest_Ag_when_it_is_on_its_lattice_site": "12 at 2.90 Å"}, "size_correction_in_the_barrier_eV": 0.03, "by_the_learned_potential_alone": {"barrier_eV": 0.04, "energies_along_the_limiting_hop_without_size_correction_eV": [0.01, 0.01, 0.01, 0.01, 0.01, 0.01, 0.0], "limiting_hop_bows_by_Å": 0.0}}, "ground_state": {"method": "r²SCAN", "program": "dft", "energy_above_hull_meV_per_atom": 0, "magnetic_order": "none"}, "notes_on_the_results": {"notes": ["As the potential relaxes it, without DFT, the interstitial can rest in several forms. Form A is a pair of Ag atoms 2.43 Å apart, in place of one on a site of Ag. Form B, which is as low, is at (0.47, 0.48, 0.50), with 6 Ag at 2.47 to 2.58 Å.", "For the lowest interstitial, the limiting saddle and the other form, DFT's energy is that of a structure which the potential relaxed and DFT didn't, since DFT's forces on it were already small. As the potential relaxes it, form B has equivalent places 0.5 Å apart, which the search counts as one. No saddle was sought for the step between them, so if the path needs that step, the barrier may be higher.", "On the potential's interstitial and saddle, r²SCAN found forces of 0.02 eV/Å (rms), so small that the energy to be gained by relaxing was only estimated.", "In the supercell the potential has 0.01 eV for the saddle that limits its own easiest path, and on the same structures, with no atom moved, a second potential, PET-OMat, has 0.01 eV."]}, "run_times": {"this_property": ["The learned potential PET-MAD, relaxations and nudged elastic bands for an interstitial's hops (65 atoms, at least 1 path, minima and saddles relaxed again with 257 atoms): 2.3 min on 16 vCPUs (AMD EPYC).", "The learned potential PET-MAD, finite-difference Hessian to precondition DFT's steps, 3 runs (65 atoms): 57 to 68 s each on 4 vCPUs (AMD EPYC), summing to 3.2 min.", "r²SCAN single point, 3 runs (65 atoms, 4×4×4 k-mesh): 3.1 to 8.9 min each on 16 vCPUs (Intel Xeon), summing to 18 min.", "Together these used 5.6 vCPU-hours."]}}